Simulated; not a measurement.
{"formula": "La2NiCu5", "space_group": "Cmcm", "property": "electric field gradients and quadrupole couplings", "method": {"name": "r²SCAN", "program": "our DFT code", "known_error": "In our tests on 74 crystals, 83 quadrupole couplings of various elements lay typically 10% from the measured ones, and within 25% four times in five, though small ones can be far off."}, "notes": ["The gradients are for atoms at rest. Vzz is the tensor's principal value of largest size. A coupling is the size of eQVzz/h, for the isotope's tabulated quadrupole moment Q (Stone, IAEA, INDC(NDS)-0833, 2021). A site's number counts its element's sites in the structure's order.", "The gradient at Ni is less sure than the known error says. In our repeats of gradients over 0.3 × 10²¹ V/m² that passed our other checks, our DFT code's and VASP's sizes differed by over a quarter at 17 of 48 sites of Ni and 12 of 44 of Ir, against 4% of all others."], "caution": "Some of these results are doubtful; see the notes after them.", "values": {"sites": {"La1": {"Vzz_1e21_V_per_m2": -5.3, "asymmetry": 0.89, "isotope": "139La", "quadrupole_coupling_size_MHz": 26.4, "highest_NQR_line_MHz": 5.18}, "La2": {"Vzz_1e21_V_per_m2": 4.68, "asymmetry": 0.57, "isotope": "139La", "quadrupole_coupling_size_MHz": 23.3, "highest_NQR_line_MHz": 4.83}, "Ni": {"Vzz_1e21_V_per_m2": 5.75, "asymmetry": 0.58, "isotope": "61Ni", "quadrupole_coupling_size_MHz": 22.5, "highest_NQR_line_MHz": 11.9}, "Cu1": {"Vzz_1e21_V_per_m2": -1.16, "asymmetry": 0.51, "Vzz_axis": "along c", "isotope": "63Cu", "quadrupole_coupling_size_MHz": 6.15, "highest_NQR_line_MHz": 3.21}, "Cu2": {"Vzz_1e21_V_per_m2": 5.7, "asymmetry": 0.03, "Vzz_axis": "at 67° to its shortest bond (to Cu)", "isotope": "63Cu", "quadrupole_coupling_size_MHz": 30.3, "highest_NQR_line_MHz": 15.2}, "Cu3": {"Vzz_1e21_V_per_m2": -3.23, "asymmetry": 0.18, "Vzz_axis": "towards a neighbouring Ni", "isotope": "63Cu", "quadrupole_coupling_size_MHz": 17.2, "highest_NQR_line_MHz": 8.63}}}, "structure": {"cell": {"a": 4.152, "b": 15.409, "c": 8.907}, "sites": [["La", "4a", 0, 0, 0], ["La", "4c", 0, 0.1995, 0.25], ["Ni", "4c", 0, 0.5644, 0.25], ["Cu", "4c", 0, 0.4017, 0.25], ["Cu", "8f", 0, 0.1788, 0.6162], ["Cu", "8f", 0, 0.3446, 0.5153]], "relaxed_in": "r²SCAN", "starting_structure": "a calculated one from the Alexandria database"}, "ground_state": {"method": "r²SCAN", "program": "our DFT code", "energy_above_hull_meV_per_atom": 69, "magnetic_order": "none"}, "notes_on_the_results": {"notes": ["By Löwdin's projections, Cu1's d orbitals hold 9.77 electrons, and dxy + dx²−y² − (dxz + dyz)/2 − dz² is +0.01, with z along the axis of Vzz; Cu2's d orbitals hold 9.76 electrons, and dxy + dx²−y² − (dxz + dyz)/2 − dz² is +0.02, with z along the axis of Vzz; Cu3's d orbitals hold 9.74 electrons, and dxy + dx²−y² − (dxz + dyz)/2 − dz² is −0.01, with z along the axis of Vzz. These counts move charge from anions to cations, so they compare only between sites with like neighbours, and to about 0.03 electron. A positive imbalance makes Vzz more positive, but uneven p orbitals, which aren't counted, often outweigh it.", "At La1, La2 and Ni, a coarser mesh of k-points may change the gradient by up to a quarter, or by 0.04 × 10²¹ V/m² where it is small.", "Where the asymmetry is near 1, Vzz's sign and axis say little."]}, "run_times": {"this_property": ["Our DFT code, r²SCAN single point with electric field gradients, 2 runs (16 atoms): 64 s (400 k-points) and 88 s (750 k-points) on 16 vCPUs (Intel Xeon).", "Our DFT code, r²SCAN single point (16 atoms, 400 k-points): 67 s on 16 vCPUs (Intel Xeon).", "Together these used 58 vCPU-minutes."]}}